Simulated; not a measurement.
{"formula": "Ca3Pd4In4", "space_group": "Immm", "property": "electric field gradients and quadrupole couplings", "method": {"name": "r²SCAN", "program": "our DFT code", "known_error": "In our tests on 74 crystals, 83 quadrupole couplings of various elements lay typically 10% from the measured ones, and within 25% four times in five, though small ones can be far off."}, "notes": ["The gradients are for atoms at rest. Vzz is the tensor's principal value of largest size. A coupling is the size of eQVzz/h, for the isotope's tabulated quadrupole moment Q (Stone, IAEA, INDC(NDS)-0833, 2021). A site's number counts its element's sites in the structure's order.", "Spin–orbit coupling is left out, which can move the gradients at and beside In. In our tests it moved some heavy elements' by next to nothing, and Bi's in Bi₂Se₃ by over half."], "caution": "Some of these results are doubtful; see the notes after them.", "values": {"sites": {"Ca1": {"Vzz_1e21_V_per_m2": 0.69, "asymmetry": 0.16, "isotope": "43Ca", "quadrupole_coupling_size_MHz": 0.678, "highest_NQR_line_MHz": 0.145}, "Ca2": {"Vzz_1e21_V_per_m2": -2.16, "asymmetry": 0.57, "isotope": "43Ca", "quadrupole_coupling_size_MHz": 2.13, "highest_NQR_line_MHz": 0.442}, "Pd1": {"Vzz_1e21_V_per_m2": 9.72, "asymmetry": 0.64, "isotope": "105Pd", "quadrupole_coupling_size_MHz": 155, "highest_NQR_line_MHz": 43.5}, "Pd2": {"Vzz_1e21_V_per_m2": 4.15, "asymmetry": 0.13, "isotope": "105Pd", "quadrupole_coupling_size_MHz": 66.3, "highest_NQR_line_MHz": 19.8}, "In": {"Vzz_1e21_V_per_m2": -7.6, "asymmetry": 0.23, "Vzz_axis": "at 30° to its shortest bond (to Pd)", "isotope": "115In", "quadrupole_coupling_size_MHz": 142, "highest_NQR_line_MHz": 23.5}}}, "structure": {"cell": {"a": 4.268, "b": 7.819, "c": 14.733}, "sites": [["Ca", "2a", 0, 0, 0], ["Ca", "4j", 0.5, 0, 0.3812], ["Pd", "4h", 0, 0.1829, 0.5], ["Pd", "4i", 0, 0, 0.2203], ["In", "8l", 0, 0.301, 0.329]], "relaxed_in": "r²SCAN", "starting_structure": "a calculated one from the Alexandria database"}, "ground_state": {"method": "r²SCAN", "program": "our DFT code", "energy_above_hull_meV_per_atom": 36, "magnetic_order": "none"}, "notes_on_the_results": {"notes": ["By Löwdin's projections, In's p orbital along the axis of Vzz holds 0.82 electrons, and the two across it 0.72 each on average. These counts move charge from anions to cations, so they compare only between sites with like neighbours, and to about 0.03 electron. In our tests an imbalance of under 0.2 electron followed the gradient poorly.", "The gradient at Pd1 and Pd2 is what is left of large parts that cancel. In our repeats of gradients over 0.3 × 10²¹ V/m² that passed our other checks, our DFT code's and VASP's sizes differed by over a quarter at 3 of 36 sites of Pd and 12 of 55 of Pt.", "At Ca1, Ca2, Pd1 and Pd2, a coarser mesh of k-points may change the gradient by up to a quarter, or by 0.04 × 10²¹ V/m² where it is small."]}, "run_times": {"this_property": ["Our DFT code, r²SCAN single point with electric field gradients (11 atoms, 960 k-points): 16 s on 16 vCPUs (AMD EPYC).", "Our DFT code, r²SCAN single point with electric field gradients (11 atoms, 384 k-points): 39 s on 4 vCPUs (AMD EPYC).", "Our DFT code, r²SCAN single point (11 atoms, 384 k-points): 50 s on 4 vCPUs (AMD EPYC).", "Together these used 10 vCPU-minutes."]}}